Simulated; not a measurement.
{"formula": "Pd5SnSi", "space_group": "P4/mmm", "property": "orbital make-up of the electronic states", "method": {"name": "r²SCAN, with Löwdin's projections of the states", "program": "our DFT code", "known_error": "In our tests on 61 crystals, our DFT code and VASP agreed within 0.05 eV on a centre and 1 point on a share nine times in ten, but another choice of orbitals often changes a share by 10 to 60% of itself, and typically moves a centre by 0.1 eV, or by 0.3 for an early metal's d and 0.7 for a metal's p."}, "notes": ["Our DFT code projects the states on free atoms' orbitals, made orthogonal by Löwdin's method, and our own script averages over energy, so counts and shares are approximate.", "A shell's centre is the mean energy of the middle 80% of its filled states, over all its element's atoms, and its marks are the means around their 10% and 90% points. Its count includes its share of the bonds, so a formally empty shell has one too.", "Energies are from the Fermi level, and states are counted down to −12 eV, or −17 for Sn 5s, Sn 5p and Si 3p. A shell may have gaps between its marks, so its centre is a mean and needn't be a level. Weight in a distant band can pull a mark far out, and the centre too.", "Densities of states are of both spins, and are converged to about 5%, except beside narrow peaks and in dips. Those at the Fermi level are averaged over about 0.1 eV, so beside a steep edge they take in its tail.", "The rest of the states lies in shells that aren't named, such as most elements' outer s, or in no orbital, as between the atoms. Most metals' empty p shells aren't projected on, so their neighbours' counts and shares take in part of that weight.", "These states are calculated without spin–orbit coupling, which would split Sn 5p."], "values": {"filled_shells": {"Pd 4d": {"electrons_per_atom": 9.3, "centre_eV": -3.25, "lower_mark_eV": -5.3, "upper_mark_eV": -1.5}, "Sn 5s": {"electrons_per_atom": 1.4, "centre_eV": -7.86, "lower_mark_eV": -9.6, "upper_mark_eV": -1.3}, "Sn 5p": {"electrons_per_atom": 2.5, "centre_eV": -4.25, "lower_mark_eV": -6.1, "upper_mark_eV": -1.1}, "Si 3p": {"electrons_per_atom": 2.8, "centre_eV": -4.22, "lower_mark_eV": -6.2, "upper_mark_eV": -0.9}}, "states_at_the_fermi_level_per_eV_per_atom": 0.15, "mean_states_per_eV_per_atom_in_ranges_from_the_fermi_level": {"−1.5 to 0 eV": 0.59, "−0.3 to 0 eV": 0.15, "0 to 0.3 eV": 0.16, "0 to 1.5 eV": 0.33}, "shares_at_the_fermi_level_percent": {"Pd 4d": 41, "Sn 5p": 23, "Si 3p": 17, "Sn 5s": 4, "the rest": 14}, "states_at_the_fermi_level_per_eV_per_atom_of_its_element": {"Pd 4d": 0.088, "Sn 5s": 0.045, "Sn 5p": 0.25, "Si 3p": 0.18}}, "structure": {"cell": {"a": 3.972, "c": 6.944}, "sites": [["Pd", "1a", 0, 0, 0], ["Pd", "4i", 0, 0.5, 0.2958], ["Sn", "1c", 0.5, 0.5, 0], ["Si", "1b", 0, 0, 0.5]], "relaxed_in": "r²SCAN", "starting_structure": "a calculated one from the Materials Project"}, "ground_state": {"method": "r²SCAN", "program": "our DFT code", "energy_above_hull_meV_per_atom": 0, "magnetic_order": "none"}, "notes_on_the_results": {"notes": ["Within 1.5 eV of the Fermi level the density of states, per eV and atom and averaged over about 0.1 eV, is highest (1.16) at −1.35 eV. Within 1.5 eV of the Fermi level it is lowest (0.14) at −0.05 eV."]}, "run_times": {"this_property": ["Our DFT code, r²SCAN single point with density of states (7 atoms, 405 k-points, 2,890-point k-mesh for the density of states): 19 s on 4 vCPUs (AMD EPYC)."]}}